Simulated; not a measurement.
{"formula": "Ca6Bi2AsP", "space_group": "P2_1/c", "property": "point defect", "of": {"defect": "As vacancy"}, "method": {"name": "DD-RSH-CAM supercell at one k-point, with the atoms held where r²SCAN+rVV10 left them after a search in PBEsol, and corrected for its size", "program": "VASP 6.6.1, with our DFT code for the band gap and the permittivities, and pydefect 0.10.1 for the correction", "known_error": "Seven anion vacancies' levels were 0.2 eV from measured ones on average."}, "notes": ["Charges from +3 to −1 were calculated, in a supercell of 60 atoms whose images lie 10.9 Å apart. There, at one mean-value k-point, away from Γ, VASP relaxed eleven defect structures with PBEsol, and then, with r²SCAN+rVV10, the best at each charge that the defect held. A relaxation stops, often at its first step in the second functional, once it is predicted to gain under 4 meV more in the first or 8 meV in the second, and that gain is counted. One that runs out of steps may have up to 50 meV left. The size correction (after Kumagai and Oba) uses a static permittivity of 17 to 25 by axis.", "A shallow level's depth isn't the hybrid's own, since the model takes its mass and permittivity from the study in r²SCAN.", "The remaining notes are on the crystal's structure and ground state.", "Without spin–orbit coupling, the gap in r²SCAN+rVV10 of a compound of Pb, Bi or Po can be far wider than the real one, as it is in PbTe and Bi₂Te₃.", "With spin–orbit coupling a gap in r²SCAN+rVV10 is usually too narrow, so it needn't be nearer the real one than the gap without."], "caution": "Some of these results are doubtful; see the notes after them.", "structure": {"cell": {"a": 7.514, "b": 7.875, "c": 13.065, "beta": 125.12}, "sites": [["Ca", "4e", 0.1447, 0.0444, 0.2525], ["Ca", "4e", 0.2504, 0.6944, 0.054], ["Ca", "4e", 0.3635, 0.1993, 0.0547], ["Bi", "4e", 0.2678, 0.0653, 0.7499], ["As", "2a", 0, 0, 0], ["P", "2d", 0.5, 0, 0.5]], "relaxed_in": "r²SCAN+rVV10", "starting_structure": "a calculated one from the Alexandria database"}, "values": {"host_band_gap_eV": 1.49, "stable_charges": [3, 2, 1, 0], "transition_levels": [{"charges": "+3/+2", "above_valence_band_eV": 0.06, "below_conduction_band_eV": 1.42}, {"charges": "+2/+1", "above_valence_band_eV": 0.7, "below_conduction_band_eV": 0.79}, {"charges": "+1/0", "above_valence_band_eV": 1.49, "below_conduction_band_eV": 0.0, "kind": "shallow donor"}]}, "ground_state": {"method": "r²SCAN+rVV10", "program": "our DFT code", "energy_above_hull_meV_per_atom": 6, "magnetic_order": "none"}, "notes_on_the_results": {"notes": ["VASP then ran DD-RSH-CAM on five of the defect's structures and on the perfect cell, with the atoms held. Those are the states that were stable in r²SCAN or might become so, and the hybrid hasn't tested any other charge. The valence-band top is the perfect cell's highest level, moved by r²SCAN's step from its k-point to the true top, and the gap of 1.5 eV is DD-RSH-CAM's by our DFT code. These values leave out spin–orbit coupling, which narrows the ground state's gap by 0.28 eV. DD-RSH-CAM's share of exact exchange falls from 100% at short range to 12% at long range, which is the inverse of the crystal's electronic permittivity, and is half way between at 0.4 Å.", "As the Fermi level rises through the gap, the defect's charge goes from +3 to +2, then +1, then 0. (+3/+2) lies 0.06 eV above the valence-band top and 1.42 eV below the conduction-band bottom. (+2/+1) lies 0.70 eV above the valence-band top and 0.79 eV below the conduction-band bottom. (+1/0) is shallow: no deeper state of its electron was found, and a hydrogen-like model with a calculated band mass of 0.26 free-electron masses binds it by under 0.01 eV. No negative state was found to be stable in the gap (though the crossing (+1/−1) lies only 0.25 eV inside the conduction band).", "Counting from the valence-band top, the study from r²SCAN+rVV10's energies, in HSE06's gap of 1.4 eV, has (+2/+1) at 0.68 eV; (+1/0) shallow, under 0.01 eV from the conduction-band bottom by a hydrogen-like model. That puts (+2/+1) 0.69 eV below HSE06's conduction-band bottom.", "At a charge of +3, its 6 nearest Ca (at first 2.84 to 2.88 Å away) move about 0.1 Å outwards. At a charge of +2, with one unpaired electron, its 6 nearest Ca (at first 2.84 to 2.88 Å away) move by under 0.05 Å on average. At a charge of +1, its 6 nearest Ca (at first 2.84 to 2.88 Å away) move about 0.05 Å inwards.", "That near the valence-band top, and at so high a charge, (+3/+2) may not lie in the gap at all, given the error of the correction for the cell's size. No search was made for a distortion that traps its electron on the host's atoms, and one so light is taken to stay free."]}, "run_times": {"this_property": ["Our DFT code, r²SCAN DFPT permittivity and Born charges with their ground state (20 atoms, 36 k-points, further k-points of its own for the field's response): 3.0 min on 16 vCPUs (AMD EPYC).", "Our DFT code, RPA@r²SCAN dielectric matrix at one q-point with its ground state (20 atoms, 1 k-point, 2,638 empty bands, 100 eV screening cutoff): 97 s on 16 vCPUs (Intel Xeon).", "Our DFT code, DD-RSH-CAM single point (20 atoms, 24 k-points): 5.5 min on 32 vCPUs (Intel Xeon).", "Our DFT code, r²SCAN single point (20 atoms, 18 k-points): 19 s on 4 vCPUs (AMD EPYC).", "Our DFT code, r²SCAN single point (20 atoms, 72 k-points): 20 s on 16 vCPUs (AMD EPYC).", "Our DFT code, r²SCAN single point with band energies (20 atoms, 18 k-points, bands at 53 k-points): 23 s on 16 vCPUs (AMD EPYC).", "Our DFT code, r²SCAN single point with band energies (20 atoms, 18 k-points, bands at 5 k-points): 26 s on 4 vCPUs (AMD EPYC).", "Our DFT code, HSE06 single point (20 atoms, 24 k-points): 3.4 min on 32 vCPUs (Intel Xeon).", "Our DFT code, r²SCAN single point with band energies (20 atoms, 36 k-points, bands at 4 k-points): 7 s on 16 vCPUs (AMD EPYC).", "Our DFT code, r²SCAN DFPT Γ-point phonons, permittivity and Born charges with their ground state (20 atoms, 36 k-points, further k-points of its own for the field's response): 4.8 min on 16 vCPUs (Intel Xeon).", "pydefect, finite-size charge corrections, 16 runs: 2 s each on 4 vCPUs (AMD EPYC), summing to 32 s.", "Its runs, timed or not, include those on the perfect crystal, and the semilocal search for the defect's structures."]}}